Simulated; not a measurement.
{"formula": "Ca4LaS5", "space_group": "I4/mmm", "property": "electric field gradients and quadrupole couplings", "method": {"name": "r²SCAN", "program": "dft", "known_error": "In our tests on 74 crystals, 83 quadrupole couplings of various elements lay typically 10% from the measured ones, and within 25% four times in five, though small ones can be far off."}, "notes": ["The gradients are for atoms at rest. Vzz is the tensor's principal value of largest size. A coupling is the size of eQVzz/h, for the isotope's tabulated quadrupole moment Q (Stone, IAEA, INDC(NDS)-0833, 2021). A site's number counts its element's sites in the structure's order."], "structure": {"cell": {"a": 4.061, "c": 28.744}, "sites": [["Ca", "4e", 0, 0, 0.201], ["Ca", "4e", 0, 0, 0.3981], ["La", "2a", 0, 0, 0], ["S", "2b", 0, 0, 0.5], ["S", "4e", 0, 0, 0.1022], ["S", "4e", 0, 0, 0.2996]], "relaxed_in": "r²SCAN", "starting_structure": "a calculated one from the Alexandria database"}, "values": {"sites": {"Ca1": {"Vzz_1e21_V_per_m2": -0.3, "asymmetry": 0.0, "isotope": "43Ca", "quadrupole_coupling_size_MHz": 0.299, "highest_NQR_line_MHz": 0.064}, "Ca2": {"Vzz_1e21_V_per_m2": 0.14, "asymmetry": 0.0, "isotope": "43Ca", "quadrupole_coupling_size_MHz": 0.136, "highest_NQR_line_MHz": 0.029}, "La": {"Vzz_1e21_V_per_m2": 3.71, "asymmetry": 0.0, "Vzz_axis": "along c (towards a neighbouring S)", "isotope": "139La", "quadrupole_coupling_size_MHz": 18.5, "highest_NQR_line_MHz": 3.96}, "S1": {"Vzz_1e21_V_per_m2": 2.74, "asymmetry": 0.0, "isotope": "33S", "quadrupole_coupling_size_MHz": 4.6, "highest_NQR_line_MHz": 2.3}, "S2": {"Vzz_1e21_V_per_m2": -0.72, "asymmetry": 0.0, "isotope": "33S", "quadrupole_coupling_size_MHz": 1.21, "highest_NQR_line_MHz": 0.607}, "S3": {"Vzz_1e21_V_per_m2": -0.16, "asymmetry": 0.0, "isotope": "33S", "quadrupole_coupling_size_MHz": 0.265, "highest_NQR_line_MHz": 0.132}}}, "ground_state": {"method": "r²SCAN", "program": "dft", "energy_above_hull_meV_per_atom": 28, "magnetic_order": "none"}, "notes_on_the_results": {"notes": ["At Ca1, Ca2, S1, S2 and S3, a coarser mesh of k-points may change the gradient by up to a quarter, or by 0.04 × 10²¹ V/m² where it is small."]}, "run_times": {"this_property": ["r²SCAN single point with electric field gradients, 2 runs (10 atoms): 9 s (1,024 k-points) and 13 s (1,600 k-points) on 16 vCPUs (AMD EPYC)."]}}